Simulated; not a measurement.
{"formula": "LaAuOSe", "space_group": "P4bm", "property": "band gap", "method": {"name": "HSE06, without phonons or spin–orbit coupling, but for the values that name the coupling", "program": "dft", "known_error": "In our tests on 150 semiconductors to which it gave 1 to 4 eV, HSE06 missed the measured gap by 0.3 eV on average, and was up to about 1 eV too narrow in ionic ones."}, "notes": ["The change that spin–orbit coupling makes to the gap is from HSE06 made self-consistent with it.", "In our tests on 16 gaps under 4 eV, HSE06 with the coupling was 0.2 eV narrower than measured on average, and it can be 1 eV narrower in an ionic crystal."], "structure": {"cell": {"a": 5.825, "c": 9.503}, "sites": [["La", "2a", 0, 0, 0], ["La", "2b", 0.5, 0, 0.2564], ["Au", "4c", 0.1766, 0.6766, 0.616], ["O", "4c", 0.249, 0.749, 0.1307], ["Se", "2a", 0, 0, 0.4321], ["Se", "2b", 0.5, 0, 0.8396]], "relaxed_in": "r²SCAN", "starting_structure": "a calculated one from the Open Quantum Materials Database"}, "values": {"band_gap_eV": 2.04, "gap_type": "direct", "valence_top_at": "Γ", "conduction_bottom_at": "Γ", "least_direct_gap_eV": 2.04, "band_gap_with_spin_orbit_eV": 1.97, "least_direct_gap_with_spin_orbit_eV": 1.97}, "ground_state": {"method": "r²SCAN", "program": "dft", "energy_above_hull_meV_per_atom": 81, "band_gap_eV": 1.51, "band_gap_with_spin_orbit_eV": 1.45, "magnetic_order": "none"}, "notes_on_the_results": {"notes": ["The remaining notes are on the crystal's structure and ground state.", "The crystal lies 81 meV per atom above another structure of this formula, one from OQMD in space group Cmme."]}, "run_times": {"this_property": ["HSE06 single point with band energies (16 atoms, 32 k-points, bands at 1 k-point): 18 s on 16 vCPUs (AMD EPYC).", "HSE06 single point (16 atoms, 18 k-points): 25 s on 16 vCPUs (Intel Xeon).", "HSE06+SOC single point (16 atoms, 18 k-points): 3.5 min on 16 vCPUs (Intel Xeon).", "Together these used 68 vCPU-minutes."]}}